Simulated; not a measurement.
{"formula": "C6H5BF2O2", "space_group": "P2_1/c", "property": "Bader charges", "method": {"name": "r²SCAN+rVV10, with Bader's analysis of the density", "program": "our DFT code", "known_error": "In our tests on over 100 crystals, our DFT code's and VASP's mean charges of an element differed by 0.01 e in the median, and by about 0.3 e at most, in perchlorates, where our DFT code's match a calculation with all the electrons."}, "notes": ["Sites are numbered by element in the order of the structure's list, and are given only where an element's atoms differ by 0.05 e or more.", "A Bader charge is not an oxidation state: in a salt it's usually smaller, and in an alloy it also counts how the atoms share the space.", "Our own script averages the atoms' charges, and gives any maximum of the density on a bond between two like atoms of a non-metal or metalloid to those atoms.", "The remaining notes are on the crystal's structure and ground state.", "In a crystal of molecules, the gap in r²SCAN+rVV10 was typically 35 to 45% narrower than by G₀W₀ in our tests."], "structure": {"cell": {"a": 3.976, "b": 5.085, "c": 30.265, "beta": 92.37}, "sites": [["C", "4e", 0.0475, 0.2623, 0.328], ["C", "4e", 0.0189, 0.7331, 0.1277], ["C", "4e", 0.0866, 0.5798, 0.2019], ["C", "4e", 0.2081, 0.5294, 0.1109], ["C", "4e", 0.2771, 0.1238, 0.6859], ["C", "4e", 0.3369, 0.1546, 0.6417], ["H", "4e", 0.0435, 0.595, 0.2369], ["H", "4e", 0.2036, 0.0777, 0.8172], ["H", "4e", 0.29, 0.608, 0.5464], ["H", "4e", 0.4812, 0.2278, 0.5162], ["H", "4e", 0.4904, 0.1843, 0.1306], ["B", "4e", 0.3015, 0.5056, 0.0613], ["O", "4e", 0.3189, 0.7182, 0.0336], ["O", "4e", 0.385, 0.2355, 0.5456], ["F", "4e", 0.1157, 0.0869, 0.901], ["F", "4e", 0.4138, 0.2015, 0.2155]], "relaxed_in": "r²SCAN+rVV10", "starting_structure": "a measured one from the Crystallography Open Database"}, "values": {"mean_charges_e": {"C": 0.06, "H": 0.32, "B": 2.31, "O": -1.44, "F": -0.7}, "charges_of_unlike_sites_e": {"C1": 0.03, "C2": 0.44, "C3": 0.02, "C4": -0.57, "C5": 0.45, "C6": 0.02, "H1": 0.1, "H2": 0.1, "H3": 0.65, "H4": 0.64, "H5": 0.1}, "mean_basin_volumes_Å3": {"C": 10.2, "H": 4.1, "B": 2.1, "O": 18.9, "F": 14.8}}, "ground_state": {"method": "r²SCAN+rVV10", "program": "our DFT code", "energy_above_hull_meV_per_atom": 292, "magnetic_order": "none"}, "notes_on_the_results": {"notes": ["The remaining notes are on the crystal's structure and ground state.", "Its volume ends 6% smaller than in the measured structure from which it began. The calculation leaves out thermal and zero-point expansion.", "Another structure of this formula, in space group P2_1/c too, made of separate C₆H₅BO₂F₂ molecules whose atoms are bonded differently, lies 6 meV per atom below the crystal."]}, "run_times": {"this_property": ["Our DFT code, r²SCAN+rVV10 single point with Bader charges (64 atoms, 64 k-points): 39 s on 16 vCPUs (AMD EPYC)."]}}